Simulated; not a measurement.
{"formula": "Sr2ZnP2", "space_group": "Ibam", "property": "point defect", "of": {"defect": "P on Zn's site"}, "method": {"name": "HSE06 supercell at one k-point, with the atoms held where r²SCAN+rVV10 left them after a search in PBEsol, and corrected for its size", "program": "VASP 6.6.1, with our DFT code for the band gap and the permittivities, and pydefect 0.10.1 for the correction"}, "notes": ["Charges from +3 to −1 were calculated, in a supercell of 50 atoms whose images lie 11.6 Å apart. There, at one mean-value k-point, away from Γ, VASP relaxed 14 defect structures with PBEsol, and then, with r²SCAN+rVV10, the best at each charge that the defect held. A relaxation stops, often at its first step in the second functional, once it is predicted to gain under 4 meV more in the first or 8 meV in the second, and that gain is counted. One that runs out of steps may have up to 50 meV left. The size correction (after Kumagai and Oba) uses a static permittivity of 14 to 21 by axis.", "Only the nearest neighbours are listed, so longer bonds may be left out."], "caution": "Some of these results are doubtful; see the notes after them.", "values": {"host_band_gap_eV": 1.4, "stable_charges": [3, 1, 0, -1], "further_charges_may_be_stable": true, "transition_levels": [{"charges": "+3/+1", "above_valence_band_eV": 0.33, "below_conduction_band_eV": 1.07}, {"charges": "+1/0", "above_valence_band_eV": 0.82, "below_conduction_band_eV": 0.57}, {"charges": "0/-1", "above_valence_band_eV": 0.87, "below_conduction_band_eV": 0.53}]}, "structure": {"cell": {"a": 6.443, "b": 12.456, "c": 6.173}, "sites": [["Sr", "8j", 0.1912, 0.3594, 0], ["Zn", "4a", 0, 0, 0.25], ["P", "8j", 0.2089, 0.1109, 0]], "relaxed_in": "r²SCAN+rVV10", "starting_structure": "a calculated one from the Open Quantum Materials Database"}, "ground_state": {"method": "r²SCAN+rVV10", "program": "our DFT code", "energy_above_hull_meV_per_atom": 0, "magnetic_order": "none"}, "notes_on_the_results": {"notes": ["VASP then ran HSE06 on five of the defect's structures and on the perfect cell, with the atoms held. Those are the states that were stable in r²SCAN or might become so, and the hybrid hasn't tested any other charge. The valence-band top is the perfect cell's highest level, moved by r²SCAN's step from its k-point to the true top, and the gap of 1.4 eV is HSE06's by our DFT code.", "As the Fermi level rises through the gap, the defect's charge goes from +3 to +1, then 0, then −1. (+3/+1) lies 0.33 eV above the valence-band top and 1.07 eV below the conduction-band bottom. It takes more than one electron at once, but there the charge +2 lies 0.10 eV higher, so near that a negative U isn't shown. (+1/0) lies 0.82 eV above the valence-band top and 0.57 eV below the conduction-band bottom. (0/−1) lies 0.87 eV above the valence-band top and 0.53 eV below the conduction-band bottom.", "Counting from the valence-band top, the study from r²SCAN+rVV10's energies, in the same gap, has (+3/+1) at 0.27 eV; (+1/0) at 0.74 eV; (0/−1) at 0.85 eV.", "At a charge of +3, it has 4 P at 2.22 Å, where Zn had 4 P at 2.47 Å. At a charge of +1, it has 3 P at 2.21 to 2.27 Å, where Zn had 4 P at 2.47 Å (of which 1 P is now 3.15 Å away), and lies 0.3 Å off the site. At a charge of 0, with one unpaired electron and 66% of the atoms' spin on four P, it has 3 P at 2.27 to 2.38 Å, where Zn had 4 P at 2.47 Å (of which 1 P is now 3.32 Å away), and lies 0.5 Å off the site. At a charge of −1, it has 3 P at 2.32 to 2.69 Å and 1 Sr at 2.73 Å, where Zn had 4 P at 2.47 Å (of which 1 P is now 3.56 Å away), and lies 0.8 Å off the site.", "The charge 0 is stable by only 0.03 eV, which is within this method's error, so it may not be stable at all.", "The remaining notes are on the crystal's structure and ground state.", "At its size, the gap in r²SCAN+rVV10 is typically 20 to 40% too narrow, by our tests, and can be under half the real one."], "on_the_method": {"known_error": "This sort of defect wasn't checked systematically, but donors' levels deeper than 0.1 eV were 0.3 eV from measured ones on average, and anion vacancies' 0.5 eV."}}, "run_times": {"this_property": ["Our DFT code, r²SCAN single point, 2 runs (10 atoms): 10 s (36 k-points) and 14 s (147 k-points) on 4 vCPUs (AMD EPYC).", "Our DFT code, r²SCAN single point with band energies, 2 runs (10 atoms, 36 k-points): 8 s (bands at 8 k-points) and 21 s (bands at 63 k-points) on 4 vCPUs (AMD EPYC).", "Our DFT code, HSE06 single point with band energies (10 atoms, 75 k-points, bands at 1 k-point): 2.1 min on 16 vCPUs (Intel Xeon).", "Our DFT code, r²SCAN single point with band energies (10 atoms, 75 k-points, bands at 4 k-points): 10 s on 4 vCPUs (Intel Xeon).", "Our DFT code, r²SCAN DFPT Γ-point phonons, permittivity and Born charges with their ground state (10 atoms, 96 k-points, further k-points of its own for the field's response): 40 s on 16 vCPUs (Intel Xeon).", "pydefect, finite-size charge corrections, 19 runs: 1 to 2 s each on 4 vCPUs (AMD EPYC), summing to 22 s.", "Its runs, timed or not, include those on the perfect crystal, and the semilocal search for the defect's structures."]}}